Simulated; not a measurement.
{"formula": "SrCaPt2Ga4", "space_group": "Amm2", "property": "electric field gradients and quadrupole couplings", "method": {"name": "r²SCAN", "program": "dft", "known_error": "These runs use's own PAW data, which differ from the ground state's."}, "notes": ["The gradients are for atoms at rest. Vzz is the tensor's principal value of largest size. A coupling is the size of eQVzz/h, for the isotope's tabulated quadrupole moment Q (Stone, IAEA, INDC(NDS)-0833, 2021). A site's number counts its element's sites in the structure's order.", "Spin–orbit coupling is left out, which can move the gradients at and beside Pt. In our tests it moved some heavy elements' by next to nothing, and Bi's in Bi₂Se₃ by over half."], "caution": "Some of these results are doubtful; see the notes after them.", "values": {"sites": {"Sr": {"Vzz_1e21_V_per_m2": 6.74, "asymmetry": 0.98, "isotope": "87Sr", "quadrupole_coupling_size_MHz": 49.7, "highest_NQR_line_MHz": 7.59}, "Ca": {"Vzz_1e21_V_per_m2": -3.17, "asymmetry": 0.93, "isotope": "43Ca", "quadrupole_coupling_size_MHz": 3.13, "highest_NQR_line_MHz": 0.608}, "Pt1": {"Vzz_1e21_V_per_m2": 15.6, "asymmetry": 0.35, "Vzz_axis": "along c"}, "Pt2": {"Vzz_1e21_V_per_m2": 12.8, "asymmetry": 0.86, "Vzz_axis": "along c"}, "Ga1": {"Vzz_1e21_V_per_m2": 6.7, "asymmetry": 0.14, "isotope": "69Ga", "quadrupole_coupling_size_MHz": 27.7, "highest_NQR_line_MHz": 13.9}, "Ga2": {"Vzz_1e21_V_per_m2": 8.04, "asymmetry": 0.07, "isotope": "69Ga", "quadrupole_coupling_size_MHz": 33.3, "highest_NQR_line_MHz": 16.6}}}, "structure": {"cell": {"a": 7.225, "b": 4.207, "c": 10.801}, "sites": [["Sr", "2a", 0, 0, 0], ["Ca", "2b", 0.5, 0, 0.1205], ["Pt", "2a", 0, 0, 0.2772], ["Pt", "2b", 0.5, 0, 0.8439], ["Ga", "4c", 0.1975, 0, 0.7185], ["Ga", "4c", 0.3098, 0, 0.3984]], "relaxed_in": "r²SCAN", "starting_structure": "a calculated one from the Open Quantum Materials Database"}, "ground_state": {"method": "r²SCAN", "program": "dft", "energy_above_hull_meV_per_atom": 29, "magnetic_order": "none"}, "notes_on_the_results": {"notes": ["By Löwdin's projections in the DFT code, Pt1's d orbitals hold 9.00 electrons, and dxy + dx²−y² − (dxz + dyz)/2 − dz² is −0.07, with z along the axis of Vzz; Pt2's d orbitals hold 9.00 electrons, and dxy + dx²−y² − (dxz + dyz)/2 − dz² is −0.08, with z along the axis of Vzz. These counts move charge from anions to cations, so they compare only between sites with like neighbours, and to about 0.03 electron. A positive imbalance makes Vzz more positive, but uneven p orbitals, which aren't counted, often outweigh it.", "The gradient at Pt1 and Pt2 is what is left of large parts that cancel.", "At Sr, Ca, Ga1 and Ga2, a coarser mesh of k-points may change the gradient by up to a quarter, or by 0.04 × 10²¹ V/m² where it is small.", "We haven't compared a gradient at Pt1 and Pt2 with measurement, so the known error doesn't cover it.", "Where the asymmetry is near 1, Vzz's sign and axis say little."]}, "run_times": {"this_property": ["r²SCAN single point with electric field gradients (8 atoms, 2,520 k-points): 2.7 min on 4 vCPUs (Intel Xeon).", "r²SCAN single point with electric field gradients on a coarser k-mesh as a check (8 atoms, 1,344 k-points): 2.4 min on 4 vCPUs (Intel Xeon).", "r²SCAN single point (8 atoms, 540 k-points): 45 s on 4 vCPUs (AMD EPYC).", "Together these used 24 vCPU-minutes."]}}